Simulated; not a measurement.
{"fragment": "Rh(CH2CHCH2)", "formula": "RhC3H5", "covered_by": "Cl*, 3 in the cell, or 3.0 a nm²", "face": "RhAl(110)", "about": "Part of a network of reactions for the thermal atomic layer deposition of RhAl on itself. The slab was cut from the crystal at rev-vdW-DF2's lattice (a = 2.990 Å), and is 6.4 Å thick, with its lowest 50% of atoms held and Al and Rh outermost. In rev-vdW-DF2 it had the lowest surface energy of 8 endings of 5 low-index faces that aren't polar, each in its smallest cell, at chemical potentials midway between those of the film's equilibria with its two neighbouring solids. In rev-vdW-DF2's tests of this slab with Cl, CO and an adatom, a finer k-mesh than the energies' moved an energy of adsorption by up to 0.04 eV (2.3%), a wider cell (where the site was the same) by 0.009 eV (0.5%), and more held layers by 0.06 eV (3.7%), where the percentages are of those energies' mean size.", "method": "Plane-wave PAW DFT in our DFT code. rev-vdW-DF2 made the structures and vibrations, from starts that learned potentials proposed, and r²SCAN+rVV10, optB88-vdW and RPBE are single points on those structures. optB88-vdW is close kin to rev-vdW-DF2, so their agreement shows little. RPBE has no dispersion, so it binds large fragments too weakly, to the slab and to each other. A star marks what is adsorbed. Energies are electronic, with no zero-point energy unless they say so. PET-MAD ran with D3 dispersion. The slab is Al32Rh32, with its lowest 32 atoms held, in a cell of 1.01 nm² by 25 Å, with a dipole correction. Its k-mesh is 2×2 shifted for structures and 3×3 for energies, which are extrapolated from a Gaussian smearing of 0.2 eV. Each energy had a search for lower electronic states. rev-vdW-DF2's also tested for a magnet, and the other methods have spin only where it found one. In a bond or a structure the slab's atoms are marked (s) and the layer's (l), and z is from the slab's highest atom under the layer alone. Atoms count as bonded within 1.22 times the sum of their covalent radii plus 0.1 Å, and hollows of different stacking aren't told apart. Wavenumbers are with the slab held still, so by the reduced mass the stretch of a bond to one of its atoms is too low, by up to about half where that atom is much the lighter. The layer is held still too, so the stretch of a heavy atom's bond to one of its light atoms can be several times too low. The layer's copies are spectators, and whatever the equation names is added to them. Every structure has that same count, which stay whole on the slab but are arranged anew, and its energy is taken against the layer alone, as its own search arranged it, which needn't be the lowest way. What is added can squeeze the spectators into the rest of a small cell, which can cost more than on a wide face at this coverage. Only a metal atom that is added, bare or in a complex, may bond to spectators, and not if one of its ligands is their like. Any other bond to one counts as another species, and so as another step. Whether such a layer would form, or last at a process's temperature, isn't tested here.", "the_layer_alone_in_rev-vdW-DF2": {"copies_by_their_bonds": {"Cl to 1 Al and 2 Rh": 3}}, "known_errors": ["Against 9 binding energies of H, O and small molecules on Ru, Rh and Ir, derived from measurements, the mean absolute error was 0.33 eV (29% of the mean size) in rev-vdW-DF2, 0.49 (43%) in r²SCAN+rVV10, 0.33 (29%) in optB88-vdW and 0.29 (25%) in RPBE. In rev-vdW-DF2, all of them were too strong. RPBE's error is mostly that of NH₃ and two alkanes, which it binds too weakly or not at all. In rev-vdW-DF2, 7 differences between them of over 0.2 eV (0.61 on average) were 25% off, and 100% had the right sign. So rev-vdW-DF2 missed our pass mark (0.2 eV and 25%, with differences under 50% off and 85% right in sign). Trends between faces are barely tested. No measured case had a halogen, a precursor or a large ligand, or was on Mo or a compound.", "In all 26 whole reactions that were checked against tabulated enthalpies (of metal halides, carbonyls and RuO₄), all four methods put the way from the gaseous precursor to the film too far uphill, by a mean 1.6 to 1.9 eV a molecule (47% to 57% of the mean size). Their spread doesn't show this error, and how it's shared among the steps is unknown.", "That check is of clean faces. Among spectators only two values were checked, water's binding among O on Ru and CO's barrier to burning among O on Rh (with 0.44 of a layer, against the measured 0.5), and the mean absolute error was 0.18 eV (20% of the mean size) in rev-vdW-DF2, 0.33 (37%) in r²SCAN+rVV10, 0.18 (21%) in optB88-vdW and 0.27 (30%) in RPBE. These are too few for a pass.", "A lower arrangement may exist. A fragment that is no step's reactant has seldom had such a start.", "Of 161 random states and tops on covered faces, a search twice as long from another seed found one lower by over 0.1 eV for 29 (18%), by 1.12 eV at most, and only a higher one for 25. It found one for 1 of the 2 that had none.", "In 14 random cases with no spin in the narrower cells, VASP's r²SCAN+rVV10 gave the saddles' heights over their two ends within 0.008 eV of this program's on average (1.0% of their mean size), and 0.04 eV at worst."], "search": "The learned potential PET-MAD relaxed 72 starts, and then 32 changes to the lowest. Some were set aside, as it broke up (1 start). Another learned potential relaxed the lowest again. DFT relaxed 5 of the proposed structures.", "reaction": "Rh(solid) + 3 CH4(g) → Rh(CH2CHCH2)* + 3.5 H2(g)", "its_energy_eV": {"covered": {"rev-vdW-DF2": 2.95, "r²SCAN+rVV10": 3.18, "optB88-vdW": 2.88, "RPBE": 3.67, "range": "0.79 eV, 25% of their mean size (0.30 eV without RPBE)", "signs": "agree"}, "clean": {"rev-vdW-DF2": 2.93, "r²SCAN+rVV10": 3.15, "optB88-vdW": 2.84, "RPBE": 3.54}}, "rise_from_the_clean_face_eV": {"rev-vdW-DF2": 0.02, "r²SCAN+rVV10": 0.03, "optB88-vdW": 0.03, "RPBE": 0.13, "range": "0.11 eV, of values near zero (0.01 eV without RPBE)", "signs": "too near zero to tell"}, "in_rev-vdW-DF2": {"bonded": "Rh to 2 Al and 2 Rh; Rh to a spectator's Cl", "bonded_on_the_clean_face": "Rh to 2 Al and 1 Rh", "bonds_to_the_slab_Å": {"Rh1–Al(s)": [2.43, 2.52], "Rh1–Rh(s)": [2.79, 3.02]}, "own_bonds_Å": {"Rh1–C2": 2.27, "C2–H3": 1.09, "C2–H4": 1.1, "Rh1–C5": 2.14, "C2–C5": 1.42, "C5–H6": 1.09, "Rh1–C7": 2.15, "C5–C7": 1.41, "C7–H8": 1.09, "C7–H9": 1.09}, "bader_charge_e": -0.43, "bader_charges_e": {"Rh1": -0.41, "C2": -0.14, "H3": 0.06, "H4": 0.04, "C5": -0.05, "H6": 0.06, "C7": -0.1, "H8": 0.06, "H9": 0.05}, "work_function_eV": {"the_layer_alone": 5.12, "with_it": 4.47}, "wavenumbers_cm-1": "55 105 114 134 148 163 292 372 404 500 689 735 889 907 922 946 1008 1188 1207 1365 1440 1479 2974 3026 3059 3078 3123", "to_the_nearest_spectators_Å": ["Rh1–Cl(l) 2.36", "H4–Cl(l) 3.00", "H3–Cl(l) 3.32"], "structure_Å": "Rh1 0.00 0.00 1.85; C2 1.98 -0.88 2.53; H3 2.50 0.03 2.84; H4 2.63 -1.63 2.06; C5 0.86 -1.36 3.26; H6 0.55 -2.40 3.15; C7 0.07 -0.42 3.95; H8 -0.87 -0.73 4.41; H9 0.52 0.49 4.36; Al(s) 1.09 1.28 -0.02; Al(s) -0.73 -1.32 -0.05; Rh(s) 1.92 -1.22 -0.14; Rh(s) -1.55 1.23 -0.12; Cl(l) -1.89 1.34 2.30; Cl(l) 3.76 -4.40 1.88; Cl(l) 5.10 1.84 1.86"}, "run_times": ["a search for a fragment's layers with the learned potential PET-MAD (80 atoms): 2,173 s on 16 vCPUs (AMD EPYC).", "anneals by molecular dynamics, and relaxations with a learned potential, and not DFT (67 atoms): 84 s on one shared H100.", "relaxations with a learned potential, and not DFT, 2 runs (67 to 76 atoms): 2 to 3 s each on one shared H100.", "rev-vdW-DF2 relaxation of a slab in our DFT code, 10 runs (67 to 76 atoms): 34 to 305 s each on 16 vCPUs (AMD EPYC, Intel Xeon).", "rev-vdW-DF2 single point on a slab in our DFT code, with a search for lower electronic states, 4 runs (67 to 76 atoms): 22 to 415 s each on 16 vCPUs (AMD EPYC, Intel Xeon).", "a search for a fragment's poses with the learned potential PET-MAD (73 atoms): 451 s on 16 vCPUs (AMD EPYC).", "a search for a fragment's poses among spectators with the learned potential PET-MAD (76 atoms): 246 s on 16 vCPUs (AMD EPYC).", "r²SCAN+rVV10 single point on a slab in our DFT code, with a search for lower electronic states, 2 runs (67 to 76 atoms): 91 to 232 s each on 16 vCPUs (AMD EPYC, Intel Xeon).", "optB88-vdW single point on a slab in our DFT code, with a search for lower electronic states, 2 runs (67 to 76 atoms): 54 to 99 s each on 16 vCPUs (Intel Xeon).", "RPBE single point on a slab in our DFT code, with a search for lower electronic states, 2 runs (67 to 76 atoms): 42 to 54 s each on 16 vCPUs (AMD EPYC, Intel Xeon).", "rev-vdW-DF2 force constants of an adsorbate by finite differences in our DFT code, 2 runs (76 atoms): 256 to 966 s each on 16 vCPUs (AMD EPYC, Intel Xeon)."]}